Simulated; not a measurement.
{"formula": "La4Au3Ge", "space_group": "Pmm2", "property": "surface energy and work function", "of": {"face": "(0 0 1)", "terminations": ["La, with Ge at 0.59 Å beneath it as cut", "La, with Au at 0.66 Å beneath it as cut"]}, "method": {"name": "r²SCAN on a slab", "program": "dft", "known_error": "In our r²SCAN tests, work functions were 0.2 eV too low on average and up to 0.7 (37 faces of 16 crystals), and five elements' mean surface energies within 21% of measurement; compounds' are untested."}, "notes": ["The surface stress is rough: in our test on one face of a metal, it went from 0.8 to 1.9 N/m with the mesh and the thickness.", "The cut breaks 20.5 La–La (4.03 Å), 5.1 La–Au (3.20 Å) and 5.1 La–Ge (3.13 Å) bonds per nm², for the two new faces together.", "The slab's two sides differ, so its energy and stress are their means, and any pair of numbers is in the order of the terminations.", "The slab is bare and stoichiometric. A learned potential (PET-OMat) chose its cut and starting positions, from which r²SCAN relaxed it, with its middle held. A reconstruction may have been missed, and no other thickness was tried.", "The values leave out spin–orbit coupling."], "caution": "Some of these results are doubtful; see the notes after them.", "values": {"mean_surface_energy_J_per_m2": 0.73, "work_function_eV": [2.45, 2.74], "mean_tensile_surface_stress_averaged_over_directions_N_per_m": 1.3, "outer_atoms_move_out_from_slab_middle_A": [{"La": -0.06}, {"La": -0.1}]}, "structure": {"cell": {"a": 4.183, "b": 4.658, "c": 11.426}, "sites": [["La", "1a", 0, 0, 0], ["La", "1b", 0, 0.5, 0.2678], ["La", "1c", 0.5, 0, 0.5019], ["La", "1d", 0.5, 0.5, 0.7777], ["Au", "1a", 0, 0, 0.72], ["Au", "1b", 0, 0.5, 0.5491], ["Au", "1c", 0.5, 0, 0.222], ["Ge", "1d", 0.5, 0.5, 0.0519]], "relaxed_in": "r²SCAN", "starting_structure": "a calculated one from the Alexandria database", "slab": {"atoms": 8, "thickness_A": 11.4, "surface_cell": {"a": 4.18, "b": 4.66, "gamma": 90.0}}}, "ground_state": {"method": "r²SCAN", "program": "dft", "energy_above_hull_meV_per_atom": 32, "magnetic_order": "ferromagnetic", "kind_of_order_is_decided_in_this_method": false}, "notes_on_the_results": {"notes": ["The slab loses the crystal's weak moments, of up to 0.05 μB, so its energy is counted from the crystal without them. A run can lose moments even where they would lower its energy, so a slab with moments may be lower.", "Another cut of this face gives 0.71 J/m², as the mean of its two sides.", "The remaining notes are on the crystal's structure and ground state.", "The magnetic order is undecided, since the lowest states are too close to rank with confidence. DFT often gives a metal weak moments that the real one lacks, so this one's may not be real.", "The moments vanish in a run with spin–orbit coupling, so the magnetic order that is given may exist only without it."]}, "run_times": {"this_property": ["The learned potential PET-OMat, first guess at the structure, which DFT may not use (8 atoms): 8 s on 4 vCPUs (Intel Xeon).", "The learned potential PET-OMat, screening and relaxations of candidate slabs, 3 runs (at most 96 atoms): from 25 s (1 face) to 1.9 min (13 faces) on 16 vCPUs, summing to 3.0 min.", "r²SCAN relaxation in a fixed cell, 6 runs (spin-polarised, cell with vacuum): from 36 s (8 atoms, 72 k-points, 4 steps) to 24 min (48 atoms, 18 k-points, 5 steps) on 16 vCPUs (Intel Xeon), summing to 43 min.", "r²SCAN single point, 9 runs: from 38 s (8 atoms, 936 k-points) to 25 min (48 atoms, 39 k-points, spin-polarised, cell with vacuum) on 16 vCPUs, summing to 55 min.", "r²SCAN single point (8 atoms, 156 k-points, cell with vacuum): 63 s on 4 vCPUs (Intel Xeon).", "Together these used 27 vCPU-hours.", "These runs were for 5 cuts of its faces together."]}}